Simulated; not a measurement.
{"formula": "Mg2Ge", "space_group": "Fm-3m", "property": "barrier to an ion's migration", "of": {"ion": "Ge", "charge": -4, "mechanism": "vacancy", "path": "the easiest"}, "method": {"name": "r²SCAN in a supercell, on paths from nudged elastic bands in the learned potential PET-MAD", "program": "The DFT code, with UPET 0.3.1 and ASE 3.30 for the paths", "known_error": "Ions with a charge of over 2, whose supercells err more, weren't tested against measurements, but plain r²SCAN missed 15 measured barriers of other vacancies by 0.12 eV on average."}, "caution": "Some of these results are doubtful; see the notes after them.", "values": {"barrier_eV": null}, "structure": {"cell": {"a": 6.367}, "sites": [["Mg", "8c", 0.25, 0.25, 0.25], ["Ge", "4a", 0, 0, 0]], "relaxed_in": "r²SCAN", "starting_structure": "a measured one from the Crystallography Open Database"}, "ground_state": {"method": "r²SCAN", "program": "dft", "energy_above_hull_meV_per_atom": 0, "magnetic_order": "none"}, "notes_on_the_results": {"notes": ["No barrier is given, since with the charge of Ge as a simple ion, the vacancy's supercell has no gap left, so either that isn't its charge or the supercell is too small.", "The search ran in the learned potential PET-MAD, in a supercell of 48 atoms that repeats every 11.0 Å, with the crystal's lattice held. The vacancy is made by removing Ge⁴⁻, against a uniform background charge. A real vacancy may take a lower charge than that.", "Energies are counted from the vacancy's lowest form, and the potential's values, with the same correction for the cell's size, are in brackets. Those come from structures that the potential relaxed and DFT didn't. The hop calculated in r²SCAN is one of 4.50 Å along ⟨110⟩, with its saddle at 3.40 eV (3.92).", "The potential's own energies, on structures that it relaxed and DFT didn't, give 3.92 eV. Taken as they stand, DFT's give a path in all three directions at 3.40 eV, which includes +0.01 eV for the cell's size, from structures that the potential relaxed and DFT didn't. That figure fails a check, so it may be far off, and doesn't count as a value.", "In the supercell the potential has 3.92 eV for the saddle that limits its own easiest path, and on the same structures, with no atom moved, a second potential, PET-OMat, has 3.30 eV.", "The remaining notes are on the crystal's structure and ground state.", "In r²SCAN, a gap as narrow as this crystal's is often half the real one, or less."]}, "run_times": {"this_property": ["The learned potential PET-MAD, relaxations and nudged elastic bands for a vacancy's hops (47 atoms, at least 2 paths, minima and saddles relaxed again with 191 atoms): 3.1 min on 16 vCPUs (Intel Xeon).", "The learned potential PET-MAD, finite-difference Hessian to precondition DFT's steps, 2 runs (47 atoms): 24 to 26 s each on 4 vCPUs (Intel Xeon).", "r²SCAN single point, 7 runs (47 atoms, 2×2×2 k-mesh, charged cell): 25 to 49 s each on 4 vCPUs (AMD EPYC), summing to 4.2 min.", "r²SCAN single point (47 atoms, 2×2×2 k-mesh, charged cell): 12 s on 16 vCPUs (AMD EPYC).", "Together these used 74 vCPU-minutes."]}}